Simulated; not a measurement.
{"formula": "Pb4ZrTi3O12", "space_group": "I4mm", "property": "point defect", "of": {"defect": "Ce on Pb's site"}, "method": {"name": "r²SCAN supercell at one k-point, searched from several starting structures in PBEsol, corrected for its size, and set against HSE06's band edges", "program": "VASP 6.6.1, with our DFT code for the band edges and the permittivity, and pydefect 0.10.1 for the correction", "known_error": "Levels of a 4f shell weren't checked against measurement, but in r²SCAN Eu's lay 1.1 and 2.9 eV nearer the valence band, in two crystals, than an empirical model of spectra puts them; formation energies were 0.5 eV off for Schottky and Frenkel pairs, nearly all in halides, and a like calculation of neutral oxygen vacancies was 0.8 eV off."}, "notes": ["Charges from +2 to −2 were calculated, in a supercell of 80 atoms whose images lie 11.1 Å apart. There, at one mean-value k-point, away from Γ, VASP relaxed 15 defect structures with PBEsol, and then, with r²SCAN, the best at each charge that the defect held. A relaxation stops, often at its first step in the second functional, once it is predicted to gain under 4 meV more in the first or 8 meV in the second, and that gain is counted. One that runs out of steps may have up to 50 meV left. The size correction (after Kumagai and Oba) uses a static permittivity of 20 to 99 by axis.", "The band edges are HSE06's, by our DFT code, 3.3 eV apart. Aligned by the mean electrostatic potential, HSE06's valence-band top lies 0.39 eV below r²SCAN's, and its conduction-band bottom 0.53 eV above r²SCAN's, whose gap is 2.41 eV with the supercell's settings. These values leave out spin–orbit coupling, which narrows the ground state's gap by 0.02 eV. Unless it is said below, a deep level stays put while those edges move, so its depth changes by that edge's shift.", "The remaining notes are on the crystal's structure and ground state.", "The gap in r²SCAN is typically 20 to 30% too narrow, by our tests."], "caution": "Some of these results are doubtful; see the notes after them.", "structure": {"cell": {"a": 7.869, "c": 8.669}, "sites": [["Pb", "8c", 0.241, 0.241, 0], ["Zr", "2a", 0, 0, 0.2853], ["Ti", "2a", 0, 0, 0.7703], ["Ti", "4b", 0, 0.5, 0.2744], ["O", "2a", 0, 0, 0.0594], ["O", "2a", 0, 0, 0.5675], ["O", "4b", 0, 0.5, 0.0734], ["O", "8d", 0.2482, 0, 0.8185], ["O", "8d", 0.2601, 0, 0.3261]], "relaxed_in": "r²SCAN", "starting_structure": "an ordered model of a disordered alloy, made by putting other elements into a structure from the Materials Project or the Crystallography Open Database and relaxing it with the learned potential PET-OMat"}, "values": {"stable_charges": null, "transition_levels": null, "formation_energy_with_fermi_level_at_valence_band_top_eV": null, "formation_energy_with_fermi_level_in_mid_gap_eV": null}, "ground_state": {"method": "r²SCAN", "program": "our DFT code", "energy_above_hull_meV_per_atom": 17, "magnetic_order": "none"}, "notes_on_the_results": {"notes": ["The defect's levels aren't settled, since at a charge of 0 a run didn't finish or didn't settle.", "The study goes on without counting those runs of the defect, so none of the numbers below is settled. That leaves no calculated state at a charge of 0, though one there may be stable. It may lie far lower, so any formation energy below may be far too high, and any charge beyond those that were calculated is a guess. As the Fermi level rises through the gap, the defect's charge goes from +2 to +1, then 0. (+2/+1) lies 1.42 eV above the valence-band top and 1.91 eV below the conduction-band bottom. (+1/0) isn't settled: at a charge of 0, a state that holds its electron may be missing. It isn't known whether the defect can turn negative.", "At a charge of +2, it has 8 O at 2.27 to 2.77 Å, where Pb had 8 O at 2.46 to 2.94 Å. At a charge of +1, with one unpaired electron and 95% of the atoms' spin on one Ce, it has 8 O at 2.46 to 2.69 Å, where Pb had 8 O at 2.46 to 2.94 Å.", "Formation energy, not settled: 0.30 eV with the Fermi level in mid-gap (−2.78 eV at the valence-band top and 1.96 eV or less at the conduction-band bottom), under the conditions of growth that favour the defect most, with chemical potentials, counted from the elements at 0 K, of −6.16 eV for Ce and 0.00 eV for Pb, in equilibrium with elemental Pb, solid ZrO₂ from the Materials Project, solid PbTiO₃ from the Materials Project and solid CeO₂ from the Materials Project. Where the energy is below zero, the defect would form until it had moved the Fermi level. These energies put the crystal 17 meV per atom above its competing phases of other formulas, which is within the functional's error, so it is taken as level with them, which narrows the chemical potentials' range or fixes them.", "At a charge of +2 the defect can capture an electron from the conduction-band bottom, which frees 1.91 eV. Its luminescence isn't settled, since its levels aren't, so these numbers are only for information. The atoms then move, by 2.9 amu^½ Å in mass-weighted distance, and give 0.82 eV to phonons, so the emission peaks at 1.10 eV. Of that relaxation, 0.24 eV is the correction for the cell's size, mostly for the ions' polarisation beyond it. The motion and its forces are only those within the cell. By the forces that set off that motion, the phonons' mean energy is 44 meV, and so the Huang–Rhys factor is 19. That makes the band 0.45 eV wide at half its height in the cold, and 0.54 eV at 300 K. The two states' parabolas cross 0.37 eV up, which is the classical barrier to capture without light. Any error in HSE06's gap passes into these energies.", "At a charge of 0 at least one starting structure didn't settle, or rearranged the whole cell, and is left out. Where Ce has a partly filled d or f shell, its levels are less sure, since r²SCAN misplaces such a shell. Spin–orbit coupling is left out, though it is strong in the f shell of Ce.", "These further numbers aren't settled. A state at a charge of 0 isn't counted, since some of the charge is in a band. If it is counted, then by r²SCAN's own states, at +2, +1 and 0, (+1/0) lies 0.02 eV inside the conduction band. A carrier in a wide orbital is counted from its band edge there, and moves with it from r²SCAN to HSE06. The energy of so spread an electron depends on the cell. At its one k-point, the perfect crystal's lowest empty level lies 0.15 eV above the conduction-band bottom.", "Places off the site weren't searched at a charge of +2, and so small an ion may lie lower at one. Only the nearest neighbours are listed, so longer bonds may be left out."]}, "run_times": {"this_property": ["Our DFT code, r²SCAN single point (20 atoms, 32 k-points): 10 s on 4 vCPUs (AMD EPYC).", "Our DFT code, HSE06 single point (20 atoms, 32 k-points): 41 s on 16 vCPUs (AMD EPYC).", "Our DFT code, r²SCAN single point with band energies (20 atoms, 4×4×4 k-mesh, bands at 4 k-points): 15 s on 4 vCPUs (AMD EPYC).", "Our DFT code, r²SCAN DFPT Γ-point phonons, permittivity and Born charges with their ground state (20 atoms, 75 k-points, 75-point k-mesh for the density and further k-points of its own for the field's response): 69 s on 16 vCPUs (AMD EPYC).", "Our DFT code, r²SCAN DFPT Γ-point phonons with their ground state (20 atoms, 6×6×6 k-mesh): 2.3 min on 16 vCPUs (AMD EPYC).", "pydefect, finite-size charge corrections, 14 runs: 2 to 3 s each on 4 vCPUs, summing to 33 s.", "Its runs, timed or not, include those on the perfect crystal, and any on an element, but not those behind its hull of competing phases."]}}